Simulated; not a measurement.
{"formula": "Nb2AlC", "space_group": "P6_3/mmc", "property": "surface energy and work function", "of": {"face": "(1 0 -1 1)", "termination": "half a plane of C, with Al at 0.22 Å beneath it as cut"}, "method": {"name": "r²SCAN on a slab", "program": "dft", "known_error": "In our r²SCAN tests, work functions were 0.2 eV too low on average and up to 0.7 (37 faces of 16 crystals), and five elements' mean surface energies within 21% of measurement; compounds' are untested."}, "notes": ["The surface stress is rough: in our test on one face of a metal, it went from 0.8 to 1.9 N/m with the mesh and the thickness.", "The cut leaves half of one plane on each side, and a face that ends in a whole plane can have very different values.", "The cut breaks 24.9 Nb–Nb (3.07 to 3.10 Å), 11.3 Nb–C (2.18 Å), 9.1 Al–Al (3.10 Å) and 9.1 Nb–Al (2.87 Å) bonds per nm², for the two new faces together.", "The slab is bare and stoichiometric. A learned potential (PET-OMat) chose its cut and starting positions, from which r²SCAN relaxed it. A reconstruction may have been missed, and no other thickness was tried."], "structure": {"cell": {"a": 3.104, "c": 13.956}, "sites": [["Nb", "4f", "1/3", "2/3", 0.5894], ["Al", "2c", "1/3", "2/3", 0.25], ["C", "2a", 0, 0, 0]], "relaxed_in": "r²SCAN", "starting_structure": "a calculated one from the Materials Project", "slab": {"atoms": 64, "thickness_A": 10.6, "surface_cell": {"a": 6.21, "b": 14.3, "gamma": 83.8}}}, "values": {"surface_energy_J_per_m2": 2.39, "work_function_eV": 4.3, "tensile_surface_stress_averaged_over_directions_N_per_m": 1.1, "outer_atoms_move_out_from_slab_middle_A": {"C": -0.2}}, "ground_state": {"method": "r²SCAN", "program": "dft", "energy_above_hull_meV_per_atom": 1, "magnetic_order": "none"}, "notes_on_the_results": {"notes": ["Another cut of this face gives 2.47 J/m², as the mean of its two sides."]}, "run_times": {"this_property": ["The learned potential PET-OMat, first guess at the structure, which DFT may not use (8 atoms): 9 s on 4 vCPUs (AMD EPYC).", "The learned potential PET-OMat, screening and relaxations of candidate slabs, 3 runs (at most 112 atoms): from 49 s (1 face) to 3.7 min (13 faces) on 16 vCPUs, summing to 5.8 min.", "r²SCAN relaxation in a fixed cell (8 atoms, 144 k-points, cell with vacuum, 4 steps): 19 s on 4 vCPUs (AMD EPYC).", "r²SCAN relaxation in a fixed cell, 4 runs (cell with vacuum): from 2.6 min (32 atoms, 36 k-points, 6 steps) to 5.3 min (32 atoms, 36 k-points, 5 steps) on 16 vCPUs, summing to 16 min.", "r²SCAN single point, 4 runs (8 atoms): from 7 s (1,620 k-points) to 69 s (1,800 k-points) on 4 vCPUs (AMD EPYC), summing to 2.2 min.", "r²SCAN single point, 6 runs: from 20 s (16 atoms, 900 k-points) to 2.9 min (32 atoms, 72 k-points, cell with vacuum) on 16 vCPUs, summing to 8.3 min.", "Together these used 8.3 vCPU-hours.", "These runs were for 5 cuts of its faces together."]}}